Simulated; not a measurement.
{"formula": "CaMgAgGa2", "space_group": "I-4m2", "property": "relaxed structure and formation energy", "method": {"name": "r²SCAN", "program": "dft", "known_error": "On alloys and other crystals with few anions or none in our tests, it missed measured formation enthalpies by 0.05 eV per atom and volumes by 1.5% on average. Its competing phases and elements may have used any of our builds. Put on one zero, their energies agreed within 0.13 meV per atom in nine of ten, but about one magnetic run in fifty ended in another state."}, "notes": ["A learned potential took the relaxation's first steps, and DFT finished it. No distortion of lower symmetry was looked for, except any that an order of spins or orbitals brings, so the crystal may be unstable against one.", "The hull is built from a list of measured and predicted phases of these elements, in the same method. Most of those were relaxed by a learned potential and then loosely by DFT, which in a few left the potential's cell as it was.", "In our tests the cohesive energies of 22 transition metals missed by 0.4 eV per atom on average, and a compound carries its elements' errors in proportion.", "The states at the Fermi level are averaged over about 0.1 eV.", "The formation energy is relative to fcc Ca, hcp Mg, fcc Ag and α-Ga.", "Our list of phases has no other structure of this formula, so none was compared."], "caution": "Some of these results are doubtful; see the notes after them.", "values": {"formation_energy_eV_per_atom": -0.345, "energy_above_hull_meV_per_atom": 100, "cohesive_energy_eV_per_atom": 2.81, "band_gap_eV": 0.0, "states_at_fermi_level_per_eV_per_atom": 0.5, "unenhanced_sommerfeld_coefficient_mJ_per_K2_per_mol_of_atoms": 1.18, "density_g_per_cm3": 4.93, "volume_Å3_per_atom": 20.98, "magnetic_order": "none", "dimensions_of_bonding": 3, "is_polar": false, "nearest_neighbours_Å": {"Ga–Ga": 2.48, "Ag–Ga": 2.73, "Mg–Ga": 2.73, "Ca–Ga": 3.21}, "neighbours": {"Ca": "8 Ga at 3.21 Å, 4 Mg at 3.64 Å and 4 Ag at 3.64 Å", "Mg": "4 Ga at 2.73 Å, 4 Ag at 2.97 Å and 4 Ca at 3.64 Å [distorted cuboctahedron]", "Ag": "4 Ga at 2.73 Å, 4 Mg at 2.97 Å and 4 Ca at 3.64 Å [distorted cuboctahedron]", "Ga": "1 Ga at 2.48 Å, 2 Mg at 2.73 Å, 2 Ag at 2.73 Å and 4 Ca at 3.21 Å"}, "lowest_mixture_of_other_formulas": [{"formula": "CaGa2", "space_group": "P6_3/mmc", "share_of_atoms": 0.6, "formation_energy_eV_per_atom": -0.601, "structure_is_from": "the Materials Project"}, {"formula": "MgAg", "space_group": "Pm-3m", "share_of_atoms": 0.4, "formation_energy_eV_per_atom": -0.211, "structure_is_from": "the Materials Project"}], "energy_above_that_mixture_meV_per_atom": 100}, "structure": {"cell": {"a": 4.195, "c": 11.923}, "sites": [["Ca", "2a", 0, 0, 0], ["Mg", "2c", 0, 0.5, 0.25], ["Ag", "2d", 0, 0.5, 0.75], ["Ga", "4e", 0, 0, 0.396]], "relaxed_in": "r²SCAN", "before_relaxation": {"source": "a calculated one from the Alexandria database", "space_group": "I-4m2", "cell": {"a": 4.228, "c": 12.024}, "sites": [["Ca", "2a", 0, 0, 0], ["Mg", "2c", 0, 0.5, 0.25], ["Ag", "2d", 0, 0.5, 0.75], ["Ga", "4e", 0, 0, 0.3958]]}}, "notes_on_the_results": {"notes": ["In a separate calculation of its elastic constants at 0 K, a strain lowered the structure's energy, so it came out mechanically unstable. These values are for it undistorted.", "No lower state came from starting with parallel or opposed spins."]}, "run_times": {"relaxation_and_ground_state": ["The learned potential PET-MAD, first guess at the structure, which DFT may not use (5 atoms): 11 s on 4 vCPUs (AMD EPYC).", "r²SCAN single point, 10 runs: from 9 s (5 atoms, 288 k-points, light settings) to 54 s (10 atoms, 144 k-points, spin-polarised, light settings) on 4 vCPUs (Intel Xeon), summing to 4.0 min.", "r²SCAN relaxation, 2 runs (5 atoms): 25 s (400 k-points, 8 steps) and 34 s (864 k-points, 6 steps) on 4 vCPUs (Intel Xeon).", "r²SCAN single point with band energies (5 atoms, 400 k-points, bands at 184 k-points): 25 s on 4 vCPUs (Intel Xeon).", "Together these used 22 vCPU-minutes."]}}